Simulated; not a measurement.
{"formula": "Rb2BeVS4", "space_group": "Fddd", "property": "magnetic ground state among collinear orders", "method": {"name": "r²SCAN+rVV10", "program": "dft", "known_error": "On metals of V to Ni other than oxides and halides in our tests, it told rightly whether a magnet has a net moment or is an antiferromagnet in 82 of 96, made strong magnets' net moments 14% too large on average, and gave moments to 13 of 22 that have no magnetic order. Its competing phases and elements may have used any of our builds. Put on one zero, their energies agreed within 0.13 meV per atom in nine of ten, but about one magnetic run in fifty ended in another state."}, "notes": ["The moments are spins alone, and a site's is that within a sphere whose radius is about 0.4 of its atom's shortest bond.", "The polarisation is averaged over about 0.1 eV.", "Without a U, r²SCAN+rVV10 can turn an insulating sulfide or selenide with moments into a metal, as r²SCAN did GaV₄S₈ in our tests, though most such metals had no gap in HSE06 either.", "r²SCAN+rVV10 can give a metal moments that are too large, or that the real one lacks, and can choose the wrong order."], "caution": "Some of these results are doubtful; see the notes after them.", "structure": {"origin_choice": 2, "cell": {"a": 5.415, "b": 13.101, "c": 23.297}, "sites": [["Rb", "16g", 0.125, 0.125, 0.3022], ["Be", "8a", 0.125, 0.125, 0.125], ["V", "8b", 0.125, 0.125, 0.625], ["S", "32h", 0.114, 0.2831, 0.4257]], "relaxed_in": "r²SCAN+rVV10", "starting_structure": "a calculated one from the Alexandria database"}, "values": {"magnetic_order": "ferromagnetic", "kind_of_order_is_decided_in_this_method": false, "net_moment_μB_per_formula_unit": 1.0, "magnetisation_T": 0.056, "site_moments_μB": {"V": 0.94}, "spin_polarisation_at_fermi_level_percent": 100, "whole_band_gap_of_the_insulating_spin_eV": 2.73, "list_of_orders": [{"order": "parallel spins", "energy_meV_per_magnetic_atom": 0}, {"order": "spins opposed in none of the V–V pairs at 5.42 Å, half at 6.82 Å and none at 7.09 Å", "energy_meV_per_magnetic_atom": 1.1}, {"order": "spins opposed in none of the V–V pairs at 5.42 Å, half at 6.82 Å and all at 7.09 Å", "energy_meV_per_magnetic_atom": 2.9}, {"order": "spins opposed in none of the V–V pairs at 5.42 Å, all at 6.82 Å and none at 7.09 Å", "energy_meV_per_magnetic_atom": 4.8}, {"order": "spins opposed in all of the V–V pairs at 5.42 Å, 1/4 at 6.82 Å and half at 7.09 Å", "energy_meV_per_magnetic_atom": 23}]}, "ground_state": {"method": "r²SCAN+rVV10", "program": "dft", "energy_above_hull_meV_per_atom": 56}, "notes_on_the_results": {"notes": ["By their coarse meshes of k-points, the list's energies can be several meV off.", "The magnetic order is undecided, since the lowest states are too close to rank with confidence. One of them has opposed spins and no net moment, and the values are for another.", "This is the lowest state found from seven collinear starts. The list's distances and energies, per V, are from rougher runs with fewer k-points, on the structure relaxed from parallel spins. With the full k-points, and relaxed only where that promised a gain, the best other state lies 1.1 meV per V higher. The list leaves out further states, from +24 up.", "It is a half-metal, with its gap in the minority spin."]}}